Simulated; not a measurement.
{"formula": "LiN3", "space_group": "C2/m", "property": "shifts of the vibrations at Γ with pressure", "method": {"name": "harmonic modes at Γ, from force constants by perturbation theory in r²SCAN, in cells with 2% less and more volume, with the shape and atoms relaxed", "program": "The DFT code, with our own scripts for the modes and their slopes", "known_error": "In our tests on 14 insulators without moments, half of 62 measured slopes, all under 10 cm⁻¹ per GPa, were met within 0.4, and nine in ten within 1.1."}, "notes": ["A Grüneisen parameter is −d ln ν/d ln V, and a slope is that times the frequency over the bulk modulus, both at zero pressure and 0 K.", "In our tests, two codes' Grüneisen parameters differed by up to 0.15 for lines above 170 cm⁻¹, and mostly by up to 0.4 for those from 90 to 150, and none under 90 was compared. For a line near 90 cm⁻¹ that pressure softens fast, they were −5.9 and −4.4.", "Polar modes are taken at their transverse frequencies.", "The cell's angles change too, so the axes' changes needn't add up to the volume's.", "The remaining notes are on the crystal's structure and ground state.", "r²SCAN makes azides too stable beside N₂. So an azide can seem stable though the real one would release energy by giving off N₂.", "The gap in r²SCAN is typically 20 to 30% too narrow, by our tests."], "structure": {"cell": {"a": 5.541, "b": 3.296, "c": 4.849, "beta": 105.03}, "sites": [["Li", "2a", 0, 0, 0], ["N", "2d", 0, 0.5, 0.5], ["N", "4i", 0.3849, 0, 0.2605]], "relaxed_in": "r²SCAN", "starting_structure": "a calculated one from the Materials Project"}, "values": {"highest_mode_slope_cm-1_per_GPa": 8.3, "highest_mode_gruneisen_parameter": 0.13, "least_gruneisen_parameter_of_modes_from_50_cm-1": -0.07, "modes": [{"frequency_cm-1": 115, "symmetry": "Bg", "allowed_in": "Raman", "gruneisen_parameter": 3.0, "slope_cm-1_per_GPa": 10.0, "kinetic_energy_and_motion": "N 100%; turns N₃ groups"}, {"frequency_cm-1": 181, "symmetry": "Ag", "allowed_in": "Raman", "gruneisen_parameter": 2.75, "slope_cm-1_per_GPa": 14.3, "kinetic_energy_and_motion": "N 100%; turns N₃ groups"}, {"frequency_cm-1": 204, "symmetry": "Au", "allowed_in": "infrared", "gruneisen_parameter": 3.84, "slope_cm-1_per_GPa": 22.5, "kinetic_energy_and_motion": "Li 86%"}, {"frequency_cm-1": 216, "symmetry": "Bu", "allowed_in": "infrared", "gruneisen_parameter": 2.88, "slope_cm-1_per_GPa": 17.9, "kinetic_energy_and_motion": "Li 86%"}, {"frequency_cm-1": 297, "symmetry": "Bu", "allowed_in": "infrared", "gruneisen_parameter": 1.87, "slope_cm-1_per_GPa": 15.9, "kinetic_energy_and_motion": "Li 85%"}, {"frequency_cm-1": 652, "symmetry": "Au", "allowed_in": "infrared", "gruneisen_parameter": -0.05, "slope_cm-1_per_GPa": -0.9, "kinetic_energy_and_motion": "N 100%; bends N₃ groups"}, {"frequency_cm-1": 657, "symmetry": "Bu", "allowed_in": "infrared", "gruneisen_parameter": -0.07, "slope_cm-1_per_GPa": -1.2, "kinetic_energy_and_motion": "N 100%; bends N₃ groups"}, {"frequency_cm-1": 1406, "symmetry": "Ag", "allowed_in": "Raman", "gruneisen_parameter": 0.13, "slope_cm-1_per_GPa": 5.4, "kinetic_energy_and_motion": "N 100%; stretches N–N symmetrically"}, {"frequency_cm-1": 2215, "symmetry": "Bu", "allowed_in": "infrared", "gruneisen_parameter": 0.13, "slope_cm-1_per_GPa": 8.3, "kinetic_energy_and_motion": "N 100%; stretches N–N antisymmetrically"}], "bulk_modulus_GPa": 35, "percent_change_of_axes_for_1_percent_of_volume": {"a": 0.38, "b": 0.39, "c": 0.35}}, "measured": ["Measured: bulk modulus 19.1 GPa (equation of state)."], "ground_state": {"method": "r²SCAN", "program": "dft", "energy_above_hull_meV_per_atom": 52, "magnetic_order": "none"}, "notes_on_the_results": {"notes": ["A separate calculation of its harmonic spectrum, by frozen waves, found no imaginary mode at its own wavevectors."]}, "run_times": {"this_property": ["r²SCAN relaxation in a fixed cell, 9 runs (4 atoms, 968 k-points): from 5 s (1 step) to 7 s (3 steps) on 16 vCPUs (AMD EPYC), summing to 53 s.", "r²SCAN DFPT Γ-point phonons with their ground state, 3 runs (4 atoms, 196 k-points): 11 s each on 4 vCPUs (Intel Xeon), summing to 33 s.", "Together these used 16 vCPU-minutes."]}}